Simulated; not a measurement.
{"material": "amorphous Hf₄₉Sc₂₄Ta₁₉Mg₈ oxide", "family": "amorphous high-κ oxides", "design": {"base": "Hf", "second": "Sc", "second_percent": 24, "third": "Ta", "third_percent": 19, "fourth": "Mg", "fourth_percent": 8, "nitrogen": 0}, "nominal_atomic_percent": {"Hf": 16.93, "Mg": 2.76, "O": 65.46, "Sc": 8.29, "Ta": 6.56}, "method": "The learned potential PET-MAD-S 1.6 cooled 6 melts of about 101 atoms (starting temperature 4000 to 4400 K) at 89 to 290 K/ps, with its pressure corrected to DFT's, to 45% of their starting temperature, and then to 300 K in a few ps. r²SCAN+rVV10 then relaxed each glass's atoms and volume at 0 K. Springs kept the hot anions from pairing. So fast a quench leaves more disorder than a real glass has, and the composition may really crystallise or unmix. VASP then calculated the cells in r²SCAN+rVV10 at one k-point, without spin. A cell counts as relaxed if no force is over 0.15 eV/Å. A learned potential proposes how the ions follow a strain or a field, and directions in which it slides are pinned. That can leave one cell's modulus a fifth too high. The moduli are Voigt's averages, an upper bound. Neighbours are counted within 1.32 times the cation's usual distance to its three nearest anions, and their means are over the cations. The mean bond length averages each kind of bond's median. The formation energy is from the elements' crystals and molecules, whose runs had their own cutoff and k-meshes, with no correction. The electrons' responses are plain r²SCAN's. The spectrum is of independent electrons on a finer mesh, with the empty bands raised by HSE06's shift. Tauc's line is fitted where α is 30,000 to 200,000 per cm, and no gap is given where it ends well below the cells' lowest transitions. The index is at 633 nm, from ε∞ in a finite field, with that spectrum's dispersion.", "check_against_measurements": {"summary": "Against measurements on dense films and bulk glasses of oxides and oxynitrides, this method's mean error, and its root-mean-square error in a change, were: density 1% low and 5% (45 cases); Young's modulus 18% low and 21% (29 cases); index 1% high and 3% (34 cases); dielectric constant κ 3% low and 37% (76 cases); Tauc gap 13% low and 23% (31 cases, and 1 with no value). Over amorphous materials of all sorts, they were 1% high and 2% for 50 bond lengths, and 1% high and 13% for 53 coordination numbers. No formation energy or thermal conductivity was compared.", "properties": {"density": {"bar": "met", "least_change_taken_as_resolved": "12%"}, "Young's modulus": {"bar": "missed, with an error in a change of 21% (23% among films), against a bar of 11% and 64% for predicting no change", "least_change_taken_as_resolved": "26%"}, "refractive index": {"bar": "missed, with an error in a change of 4.1% among films, against a bar of 3.5% and 19% for predicting no change", "least_change_taken_as_resolved": "7%"}, "dielectric constant κ": {"bar": "missed, with an error in a change of 37% (45% among films), against a bar of 15% and 90% for predicting no change", "least_change_taken_as_resolved": "57%"}, "Tauc gap": {"bar": "missed, with an error in a change of 23%, against a bar of 9% and 39% for predicting no change", "least_change_taken_as_resolved": "26%"}, "mean bond length": {"bar": "missed, with an error in a change of 2.7% among films, against a bar of 2% and 22% for predicting no change", "least_change_taken_as_resolved": "4%"}, "mean coordination number": {"bar": "missed, with an error in a change of 13% (15% among films), against a bar of 10% and 69% for predicting no change", "least_change_taken_as_resolved": "17%"}}}, "density_g_per_cm3": {"mean": 7.699, "standard_error": 0.061, "cells": 6}, "youngs_modulus_gpa": {"mean": 130.022, "standard_error": 6.44, "cells": 5}, "refractive_index": {"mean": 2.08, "standard_error": 0.009, "cells": 4}, "static_dielectric_constant": {"mean": 18.541, "standard_error": 0.441, "cells": 4}, "tauc_gap_ev": {"mean": 5.068, "standard_error": 0.061, "cells": 4}, "mean_coordination": {"mean": 6.144, "standard_error": 0.036, "cells": 6}, "mean_bond_length_angstrom": {"mean": 2.083, "standard_error": 0.002, "cells": 6}, "formation_energy_ev_per_atom": {"mean": -3.551, "standard_error": 0.005, "cells": 6}, "reuss_lower_bound_on_youngs_modulus_gpa": 101.846, "neighbours": {"Hf": {"O": {"number": 6.333, "median_distance_angstrom": 2.098}}, "Mg": {"O": {"number": 5.412, "median_distance_angstrom": 2.072}}, "O": {"Hf": {"number": 1.631, "median_distance_angstrom": 2.098}, "Mg": {"number": 0.232, "median_distance_angstrom": 2.072}, "Sc": {"number": 0.788, "median_distance_angstrom": 2.128}, "Ta": {"number": 0.591, "median_distance_angstrom": 1.983}}, "Sc": {"O": {"number": 6.24, "median_distance_angstrom": 2.128}}, "Ta": {"O": {"number": 5.85, "median_distance_angstrom": 1.983}}}, "spectrum": {"note": "Near and below the gap it includes the defect states that so fast a quench leaves.", "photon_energy_ev": [4.1, 4.6, 5.1, 5.6, 6.1, 6.6, 7.1, 7.6, 8.1], "epsilon_2": [0.0, 0.0, 0.05, 0.434, 1.473, 2.832, 4.168, 4.996, 5.283]}, "notes_on_the_results": {"remarks": ["1 of the 6 melts showed Bragg peaks at first, and ended amorphous only when cooled again, faster.", "Cell 5 gave no elastic constants. They came out unstable, which this method's noise can cause.", "HSE06's highest filled and lowest empty levels at Γ, which may be a defect's, lie 5.00, 5.00, 4.86, 4.52 eV apart in the cells. It puts the six levels on each side of the gap 1.11 eV further apart, on average, than r²SCAN does.", "Tauc's line is fitted to the cells' mean r²SCAN spectrum of independent electrons, raised by that much, where α is 30,000 to 200,000 cm⁻¹. α first reaches 10,000 cm⁻¹ at 5.25 eV and 100,000 cm⁻¹ at 5.85 eV.", "The cells' own indices are 2.085, 2.073, 2.059, 2.103, and those cells' mean density is 7.647 g/cm³."]}, "run_times": ["melt and quench on the learned potential PET-MAD-S 1.6 (with VASP's single points, to correct its pressure), 6 runs (98 to 104 atoms): 3,811 to 5,250 s each on 4 vCPUs (Intel Xeon).", "r²SCAN+rVV10 relaxation in VASP, 6 runs (98 to 104 atoms): 355 to 13,404 s each on 16 vCPUs (AMD EPYC, Intel Xeon).", "r²SCAN response to a field in VASP, 4 runs (98 to 104 atoms): 1,681 to 2,624 s each on 16 vCPUs (AMD EPYC).", "r²SCAN+rVV10 force constants in VASP, 4 runs (98 to 104 atoms): 733 to 1,282 s each on 16 vCPUs (AMD EPYC, Intel Xeon).", "r²SCAN+rVV10 elastic constants in VASP, 5 runs (98 to 104 atoms): 1,043 to 1,859 s each on 16 vCPUs (AMD EPYC, Intel Xeon).", "HSE06 levels in VASP, 4 runs (98 to 104 atoms): 241 to 282 s each on 16 vCPUs (AMD EPYC, Intel Xeon).", "r²SCAN optical spectrum in VASP, 4 runs (98 to 104 atoms): 814 to 1,038 s each on 16 vCPUs (AMD EPYC).", "r²SCAN+rVV10 elastic constants in VASP, with no result: 1,773 s on 16 vCPUs (AMD EPYC)."]}